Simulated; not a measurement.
{"formula": "HgZnTe2", "space_group": "Cm", "property": "relaxed structure and formation energy", "method": {"name": "r²SCAN+rVV10", "program": "dft", "known_error": "On compounds with a large volume per atom in our tests, it missed measured formation enthalpies by 0.06 eV per atom and volumes by 1.7% on average. Its competing phases and elements may have used any of our builds. Put on one zero, their energies agreed within 0.13 meV per atom in nine of ten, but about one magnetic run in fifty ended in another state."}, "notes": ["A learned potential took the relaxation's first steps, and DFT finished it. No distortion of lower symmetry was looked for, except any that an order of spins or orbitals brings, so the crystal may be unstable against one.", "The values with spin–orbit coupling rest on a further run, with no atom moved. All the others leave it out.", "The hull is built from a list of measured and predicted phases of these elements, in the same method. Most of those were relaxed by a learned potential and then loosely by DFT, which in a few left the potential's cell as it was.", "A label such as Hg1 counts that element's sites, in the structure's order.", "The formation energy is relative to solid Hg, hcp Zn and trigonal Te.", "Its two gaps alone don't show whether spin–orbit coupling has inverted the bands.", "Without spin–orbit coupling, a narrow gap in r²SCAN+rVV10 of a compound of Sb, Te, Hg or Tl can be too wide as well as too narrow.", "With spin–orbit coupling a gap in r²SCAN+rVV10 is usually too narrow, unless the bands are inverted, so it needn't be nearer the real one than the gap without."], "caution": "Some of these results are doubtful; see the notes after them.", "values": {"formation_energy_eV_per_atom": -0.34, "energy_above_hull_meV_per_atom": 8, "cohesive_energy_eV_per_atom": 2.2, "band_gap_eV": 0.51, "gap_is_direct": true, "least_direct_gap_eV": 0.51, "density_g_per_cm3": 6.94, "volume_Å3_per_atom": 31.19, "magnetic_order": "none", "formation_energy_with_spin_orbit_eV_per_atom": -0.345, "band_gap_with_spin_orbit_eV": 0.29, "least_direct_gap_with_spin_orbit_eV": 0.29, "dimensions_of_bonding": 3, "is_polar": true, "nearest_neighbours_Å": {"Zn–Te": 2.63, "Hg–Te": 2.81}, "neighbours": {"Hg1 and Hg2": "4 Te at 2.81 to 2.82 Å [HgTe₄ tetrahedron, angles 104 to 113°]", "Zn1 and Zn2": "4 Te at 2.63 to 2.66 Å [ZnTe₄ tetrahedron, angles 107 to 114°]", "Te1 and Te3": "2 Zn at 2.63 to 2.65 Å and 2 Hg at 2.81 to 2.82 Å", "Te2": "1 Zn at 2.63 Å and 3 Hg at 2.81 Å", "Te4": "3 Zn (1 at 2.64 and 2 at 2.66 Å) and 1 Hg at 2.82 Å"}, "lowest_mixture_of_other_formulas": [{"formula": "HgTe", "space_group": "F-43m", "share_of_atoms": 0.5, "formation_energy_eV_per_atom": -0.161, "structure_is_from": "the Materials Project"}, {"formula": "ZnTe", "space_group": "F-43m", "share_of_atoms": 0.5, "formation_energy_eV_per_atom": -0.534, "structure_is_from": "the Materials Project"}], "energy_above_that_mixture_meV_per_atom": 8}, "structure": {"cell": {"a": 14.747, "b": 4.436, "c": 7.739, "beta": 99.67}, "sites": [["Hg", "2a", 0, 0, 0], ["Hg", "2a", 0.2449, 0, 0.7335], ["Zn", "2a", 0.4938, 0, 0.4837], ["Zn", "2a", 0.7486, 0, 0.2426], ["Te", "2a", 0.194, 0, 0.0683], ["Te", "2a", 0.4384, 0, 0.7892], ["Te", "2a", 0.6747, 0, 0.5302], ["Te", "2a", 0.9301, 0, 0.3169]], "relaxed_in": "r²SCAN+rVV10", "before_relaxation": {"source": "a calculated one from the Alexandria database", "space_group": "Cm", "cell": {"a": 15.01, "b": 4.517, "c": 7.87, "beta": 99.67}, "sites": [["Hg", "2a", 0, 0, 0], ["Hg", "2a", 0.2445, 0, 0.737], ["Zn", "2a", 0.4938, 0, 0.4855], ["Zn", "2a", 0.749, 0, 0.2462], ["Te", "2a", 0.1939, 0, 0.0721], ["Te", "2a", 0.438, 0, 0.7905], ["Te", "2a", 0.6748, 0, 0.5334], ["Te", "2a", 0.9304, 0, 0.3182]]}}, "notes_on_the_results": {"notes": ["With a gap as narrow as this crystal's, r²SCAN+rVV10 can put the wrong valley lowest, as it does in Ge.", "Through its 4 Te, each Hg shares corners with 5 Hg (Hg–Te–Hg 104 to 108°) and 7 Zn. Through its 4 Te, each Zn shares corners with 7 Hg and 5 Zn (Zn–Te–Zn 112 to 116°).", "Another structure of this formula, one built by analogy in space group I-42d, lies 5 meV per atom below the crystal, which counts as a tie, and has nearly the same volume.", "No moments survive from a start with parallel spins.", "The band gap is direct, at Γ."]}, "run_times": {"relaxation_and_ground_state": ["The learned potential PET-MAD, first guess at the structure, which DFT may not use (8 atoms): 15 s on 4 vCPUs (AMD EPYC).", "r²SCAN+rVV10 single point, 4 runs (8 atoms): from 14 s (60 k-points) to 25 s (160 k-points) on 4 vCPUs (AMD EPYC), summing to 86 s.", "r²SCAN+rVV10 relaxation (8 atoms, 80 k-points, 5 steps): 14 s on 16 vCPUs (AMD EPYC).", "r²SCAN+rVV10 single point with band energies (8 atoms, 96 k-points, bands at 141 k-points): 15 s on 16 vCPUs (AMD EPYC).", "r²SCAN+rVV10 single point with band energies, 2 runs (8 atoms, 96 k-points): 16 s (bands at 5 k-points) and 18 s (bands at 11 k-points) on 4 vCPUs (AMD EPYC).", "r²SCAN+rVV10+SOC single point with band energies, 2 runs (8 atoms, 60 k-points): 21 s (bands at 10 k-points) and 21 s (with a search for the band edges over many further k-points) on 16 vCPUs (AMD EPYC).", "Together these used 28 vCPU-minutes."]}}